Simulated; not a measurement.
{"formula": "Ca2Ni3PdAs4", "space_group": "P-4m2", "property": "band gap", "method": {"name": "HSE06, without phonons or spin–orbit coupling", "program": "dft", "known_error": "In our tests HSE06 closed several narrow gaps, of up to 0.3 eV, and an optical one of 0.75 eV. A zero can also be false where the real crystal has a lower symmetry."}, "values": {"band_gap_eV": 0.0}, "structure": {"cell": {"a": 4.185, "c": 9.61}, "sites": [["Ca", "2g", 0, 0.5, 0.2531], ["Ni", "1a", 0, 0, 0], ["Ni", "2g", 0, 0.5, 0.6166], ["Pd", "1b", 0.5, 0.5, 0], ["As", "1c", 0.5, 0.5, 0.5], ["As", "1d", 0, 0, 0.5], ["As", "2g", 0, 0.5, 0.8581]], "relaxed_in": "r²SCAN", "starting_structure": "a calculated one from the Alexandria database"}, "ground_state": {"method": "r²SCAN", "program": "dft", "energy_above_hull_meV_per_atom": 10, "band_gap_eV": 0.0, "magnetic_order": "none"}, "run_times": {"this_property": ["HSE06 single point with band energies (10 atoms, 147 k-points, bands at 6 k-points): 45 s on 16 vCPUs (AMD EPYC)."]}}